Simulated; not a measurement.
{"formula": "KInS2", "space_group": "C2/c", "property": "relaxed structure and ground state", "method": {"name": "vdW-DF-cx", "program": "VASP 6.6.1", "in_general": "The crystal is relaxed with density functional theory in VASP, a plane-wave PAW code, using vdW-DF-cx, a nonlocal van der Waals functional, with spin. DFT starts from a learned potential's guess (PET-MAD or PET-OMat) where that lies near the starting structure, and from the starting structure too where the guess goes far. A few collinear magnetic orders are tried wherever a moment survives, and the relaxation keeps the starting symmetry unless such an order lowers it. All this is at 0 K, for perfectly ordered crystals, without zero-point energy, spin–orbit coupling or a Hubbard U. VASP gives the energies, forces and stresses, and our own optimiser moves the atoms and the cell, with the stress corrected for the finite cutoff."}, "structure": {"cell": {"a": 10.992, "b": 10.994, "c": 15.057, "beta": 100.61}, "sites": [["K", "8f", 0.0343, 0.188, 0.384], ["K", "8f", 0.2172, 0.4385, 0.1196], ["In", "8f", 0.1003, 0.1879, 0.655], ["In", "8f", 0.1482, 0.4364, 0.8452], ["S", "4e", 0, 0.4262, 0.25], ["S", "4e", 0, 0.9497, 0.25], ["S", "8f", 0.0495, 0.3126, 0.9481], ["S", "8f", 0.2009, 0.0626, 0.553], ["S", "8f", 0.2381, 0.1882, 0.2496]], "relaxed_in": "vdW-DF-cx", "starting_structure": "a measured one from the Crystallography Open Database", "before_relaxation": {"space_group": "C2/c", "cell": {"a": 11.003, "b": 10.995, "c": 15.021, "beta": 100.6}, "sites": [["K", "8f", 0.0342, 0.1874, 0.384], ["K", "8f", 0.2168, 0.4382, 0.1165], ["In", "8f", 0.1004, 0.1885, 0.6552], ["In", "8f", 0.1478, 0.4361, 0.8448], ["S", "4e", 0, 0.4284, 0.25], ["S", "4e", 0, 0.9487, 0.25], ["S", "8f", 0.0485, 0.3129, 0.9464], ["S", "8f", 0.2017, 0.0643, 0.5557], ["S", "8f", 0.2403, 0.1879, 0.2494]]}}, "values": {"volume_Å3_per_atom": 27.94, "density_g_per_cm3": 3.24, "formation_energy_eV_per_atom": -0.99, "band_gap_eV": 2.15, "least_direct_gap_eV": 2.15, "magnetic_order": "none"}, "measured": ["Measured at an unlisted temperature: a = 11.003 Å, b = 10.995 Å, c = 15.021 Å and β = 100.60° (Eisenmann and Hofmann, Zeitschrift für Kristallographie 195, 318, 1991; COD 8104474). The relaxed volume is 0.1% larger. In the measured cell, the relaxed fractional coordinates put every atom within 0.05 Å of its measured place."], "notes_on_the_results": {"notes": ["Relaxed KInS₂: space group C2/c, 32 atoms in the primitive cell, 27.94 Å³ per atom, 3.24 g/cm³", "Neighbours: K1 has 6 S (2 at 3.16, 1 at 3.28 and 3 at 3.29 Å) [distorted KS₆ trigonal prism]. K2 has 6 S (1 at 3.20, 1 at 3.21 and 4 at 3.36 Å) [distorted KS₆ trigonal prism; 2 more S at 4.00 to 4.03 Å]. In1 and In2 have 4 S at 2.46 to 2.48 Å [InS₄ tetrahedron, angles 104 to 113°]. S1, S2 and S5 have 2 In at 2.48 Å (105° apart) and 4 K at 3.28 to 3.36 Å. S3 and S4 have 2 In at 2.46 to 2.47 Å (103 to 105° apart) and 2 K at 3.16 to 3.21 Å. The shortest In–In distance is 3.86 Å, K–In 3.87 Å and K–K 3.88 Å.", "Formation energy: −0.990 eV per atom, from bcc K (space group Im-3m), tetragonal In (space group I4/mmm) and orthorhombic S₈ (space group Fddd).", "Magnetism: no moments survive from a start with parallel spins.", "Band gap (vdW-DF-cx): 2.15 eV, direct, at Γ. The valence bands are as high at a point near k = (0.12, 0.13, −0.04), to within 0.01 eV. Here k is in the reciprocal axes of the conventional cell."]}, "run_times": {"this_calculation": ["The learned potential PET-MAD, first guess at the structure, which DFT may not use (32 atoms): 13 s on 4 vCPUs (AMD EPYC).", "VASP, vdW-DF-cx single point, 2 runs (32 atoms): 3.3 min (9 k-points, spin-polarised, light settings) and 13 min (24 k-points) on 32 vCPUs.", "The learned potential PET-OMat, finite-difference Hessian to precondition DFT's relaxation (32 atoms): 11 s on 4 vCPUs (Intel Xeon).", "VASP, vdW-DF-cx relaxation (32 atoms, 9 k-points, 3 steps): 7.5 min on 32 vCPUs (Intel Xeon).", "VASP, vdW-DF-cx single point with band energies (32 atoms, 16 k-points, bands at 78 k-points): 47 min on 32 vCPUs (Intel Xeon).", "Together these used 38 vCPU-hours."]}}